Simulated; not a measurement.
{"formula": "Ca2Ir2P", "space_group": "C2/c", "property": "plasma frequency and Fermi velocity", "method": {"name": "r²SCAN", "program": "The DFT code and BoltzTraP2 26.3.1", "known_error": "In our tests on 28 metals, its plasma frequencies missed the measured ones by 13% in the median and were mostly too high, most of all in the magnets Fe and FeSn, at 1.7 and 2.6 times the measured."}, "notes": ["BoltzTraP2 interpolated the bands from 6564 irreducible k-points. The sums over the Fermi surface are at 300 K, without spin–orbit coupling. The plasma frequency is Drude's, unscreened. All electrons are taken to have one mean free path λ, which isn't calculated. Correlations that make electrons heavier are left out."], "structure": {"cell": {"a": 9.459, "b": 5.771, "c": 7.355, "beta": 99.69}, "sites": [["Ca", "8f", 0.1505, 0.125, 0.1473], ["Ir", "8f", 0.1236, 0.3621, 0.5065], ["P", "4e", 0, 0.5688, 0.25]], "relaxed_in": "r²SCAN", "starting_structure": "a calculated one from the Alexandria database"}, "values": {"plasma_frequency_eV": 2.33, "rms_fermi_velocity_1e5_m_per_s": 3.97, "resistivity_times_mean_free_path_1e-16_ohm_m2": 40.9, "lowest_plasma_frequency_eV": 1.28, "highest_plasma_frequency_eV": 3.47, "resistivity_times_mean_free_path_along_best_axis_1e-16_ohm_m2": 20.4, "resistivity_times_mean_free_path_along_worst_axis_1e-16_ohm_m2": 92.8}, "ground_state": {"method": "r²SCAN", "program": "dft", "energy_above_hull_meV_per_atom": 64, "magnetic_order": "none"}, "notes_on_the_results": {"notes": ["The plasma frequency is 3.47 eV at 15° from c, 1.62 at 15° from the normal to the bc plane and 1.28 along b, with a root mean square of 2.33. On their own k-mesh, these sums have 0.26 states per eV and atom at the Fermi level.", "The resistivity times λ is 20.4 × 10⁻¹⁶ Ω m² at 16° from c, 73.4 at 16° from the normal to the bc plane and 92.8 along b, with a harmonic mean of 40.9."]}, "run_times": {"this_property": ["r²SCAN single point with band energies, 13 runs (10 atoms, 245 k-points): from 13 s (bands at 320 k-points) to 37 s (bands at 1,641 k-points) on 16 vCPUs (AMD EPYC), summing to 4.9 min.", "BoltzTraP2, band interpolation and Boltzmann transport, 4 runs (10 atoms, 5 bands): from 3 s (115 irreducible k-points) to 25 s (2,257 irreducible k-points) on 4 vCPUs (AMD EPYC), summing to 36 s.", "BoltzTraP2, band interpolation and Boltzmann transport (10 atoms, 5 bands, 6,564 irreducible k-points): 1.8 min on 32 vCPUs (AMD EPYC).", "Together these used 2.3 vCPU-hours."]}}